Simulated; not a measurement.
{"formula": "YF3", "space_group": "Cmcm", "property": "lattice thermal conductivity", "of": {"temperature_K": 600}, "method": {"name": "the phonons' Boltzmann equation with three-phonon, four-phonon and isotope scattering, and wave-like tunnelling between branches, on forces from r²SCAN", "program": "The DFT code, phono3py 4.13 and FourPhonon 1.3, with our own scripts for the force constants", "known_error": "In our test of r²SCAN near 300 K on 7 crystals with such strongly damped phonons, it was typically a factor of 1.4 from the measured value, and mostly too low."}, "notes": ["The conductivity is a mean over directions, for the perfect lattice as it is at 0 K, whether or not that survives to this temperature.", "The force constants were fitted to the forces in 140 randomly displaced supercells, with Born charges found by perturbation theory with r²SCAN.", "The strongest bonds set the cubic forces' share, which says little of a loosely held atom.", "The carriers' medians are weighted by the heat that each mode carries, and that of the free path needn't be the product of the other two. These medians follow whichever modes still carry the heat, so more scattering can raise them.", "Branches are counted from the lowest at each wavevector.", "The phonons' mesh has 1,274 wavevectors, and a listed mode's share of the heat is that of all its equivalent wavevectors together. The modes nearest Γ also stand for the longer waves that the mesh misses, so their shares, and those of the lowest frequencies, depend on the mesh.", "Tunnelling between branches is in the conductivity, and is left out of the shares of the heat and of the medians.", "An element's sites are numbered in the order in which the structure lists them.", "Wavevectors q are in the reciprocal axes of the conventional cell.", "The remaining notes are on the crystal's structure and ground state.", "The gap of a halide in r²SCAN is typically 25 to 35% too narrow, by our tests."], "caution": "Some of these results are doubtful; see the notes after them.", "values": {"conductivity_W_per_m_K": 3.1, "conductivity_by_axis_W_per_m_K": {"a": 3.3, "b": 2.7, "c": 3.4}, "isotopically_pure_conductivity_W_per_m_K": 3.1, "conductivity_in_100_nm_grains_W_per_m_K": 2.8, "conductivity_by_axis_within_one_100_nm_grain_W_per_m_K": {"a": 3.0, "b": 2.4, "c": 3.0}, "frequency_below_which_heat_is_carried_in_100_nm_grains_cm-1": {"50%": 105, "90%": 250}, "percent_of_heat_by_the_lowest_three_branches_in_100_nm_grains": 64, "lattice_thermal_diffusivity_mm2_per_s": 0.95, "isochoric_heat_capacity_MJ_per_m3_K": 3.32, "heat_carriers": {"median_free_path_nm": 4.4, "median_speed_km_per_s": 3.1, "median_lifetime_ps": 1.3, "percent_of_heat_capacity_that_carries_half_the_heat": 2.5}, "frequency_below_which_heat_is_carried_cm-1": {"50%": 95, "90%": 232}, "percent_of_heat_by_frequency_cm-1": {"0 to 50": 22, "50 to 100": 30, "100 to 150": 23, "150 to 200": 10, "200 to 250": 6, "250 to 300": 3, "300 to 350": 2, "over 350": 4}, "percent_of_heat_by_branch": {"1": 25, "2": 21, "3": 21, "4": 8, "5": 5, "6": 3, "7 to 24": 15}, "modes_that_carry_the_most_heat": [{"branch": 3, "at": "q = (1/13, 0, 0)", "equivalent_wavevectors": 2, "frequency_cm-1": 46, "speed_km_per_s": 6.4, "lifetime_ps": 9.7, "percent_of_heat": 2.1}, {"branch": 3, "at": "q = (0, 1/7, 1/7)", "equivalent_wavevectors": 4, "frequency_cm-1": 52, "speed_km_per_s": 5.7, "lifetime_ps": 7.5, "percent_of_heat": 2.0}, {"branch": 3, "at": "q = (0, 0, 1/7)", "equivalent_wavevectors": 2, "frequency_cm-1": 45, "speed_km_per_s": 6.3, "lifetime_ps": 9.4, "percent_of_heat": 1.8}, {"branch": 3, "at": "q = (1/13, 1/7, 1/7)", "equivalent_wavevectors": 8, "frequency_cm-1": 71, "speed_km_per_s": 6.0, "lifetime_ps": 3.4, "percent_of_heat": 1.8}, {"branch": 3, "at": "q = (1/13, 0, 1/7)", "equivalent_wavevectors": 4, "frequency_cm-1": 65, "speed_km_per_s": 6.2, "lifetime_ps": 4.6, "percent_of_heat": 1.5}, {"branch": 1, "at": "q = (1/13, 1/7, 1/7)", "equivalent_wavevectors": 8, "frequency_cm-1": 37, "speed_km_per_s": 3.2, "lifetime_ps": 8.6, "percent_of_heat": 1.3}, {"branch": 1, "at": "q = (0, 1/7, 0)", "equivalent_wavevectors": 2, "frequency_cm-1": 15, "speed_km_per_s": 2.4, "lifetime_ps": 51, "percent_of_heat": 1.2}, {"branch": 1, "at": "q = (0, 0, 1/7)", "equivalent_wavevectors": 2, "frequency_cm-1": 17, "speed_km_per_s": 2.5, "lifetime_ps": 40, "percent_of_heat": 1.2}], "heat_capacity_weighted_anharmonic_linewidth_percent_of_frequency": 5.8, "cubic_forces_at_classical_thermal_displacements_percent_of_harmonic": 22, "four_phonon_percent_of_heat_carrying_phonons_scattering": 9, "tunnelling_percent_of_conductivity": 17}, "structure": {"cell": {"a": 3.588, "b": 7.747, "c": 6.886}, "sites": [["Y", "4c", 0, 0.2511, 0.25], ["F", "4c", 0, 0.5506, 0.25], ["F", "8f", 0, 0.1565, 0.5663]], "relaxed_in": "r²SCAN", "starting_structure": "a calculated one from the Open Quantum Materials Database"}, "ground_state": {"method": "r²SCAN", "program": "dft", "energy_above_hull_meV_per_atom": 27, "magnetic_order": "none"}, "notes_on_the_results": {"notes": ["The conductivity would be 8% higher without four-phonon scattering, and unchanged in the relaxation-time approximation.", "Our own correction for the longest sound waves, which phono3py's mesh samples poorly, gives 8% of the conductivity.", "The grains' walls are taken to scatter every phonon. The conductivity in grains includes 0.53 W/(m K) of tunnelling, which was calculated again with the walls' scattering added to the modes' widths. The values by axis within one grain include tunnelling.", "Tunnelling isn't calculated again for the mean values without four-phonon scattering and with one isotope of each element, but is held at 0.53 W/(m K).", "By the fitted force constants, the lowest optical mode at Γ is 89 cm⁻¹, moving the atoms mostly along b, with 91% of its kinetic energy on Y; and the lowest mode of the waves that double the cell, at q = (0, 0, 1/2), is 58 cm⁻¹, moving the atoms mostly along b, with 72% of its kinetic energy on Y and 28% on F (18% on F2). A mode can be low because its atoms are heavy, so these shares needn't show which atom is held most loosely.", "At 600 K its phonons are strongly damped. Heat then also shifts their frequencies, which is left out, and can change the value by a third or more.", "A separate calculation of its harmonic spectrum, by frozen waves, found no imaginary mode at its own wavevectors.", "The remaining notes are on the crystal's structure and ground state.", "The crystal lies 27 meV per atom above another structure of this formula, a measured one (COD 4124705) in space group Pnma."]}, "run_times": {"this_property": ["Drawing of randomly displaced supercells: 1 s on 4 vCPUs (Intel Xeon).", "r²SCAN single point, 142 runs: from 6 s (24 atoms, 2×2×2 k-mesh) to 19 s (40 atoms, 8 k-points) on 4 vCPUs (AMD EPYC), summing to 29 min.", "r²SCAN single point, 2 runs (40 atoms, 18 k-points): 9 to 10 s each on 16 vCPUs (AMD EPYC).", "r²SCAN DFPT permittivity and Born charges with their ground state (8 atoms, 120 k-points, further k-points of its own for the field's response): 9 s on 4 vCPUs (AMD EPYC).", "phono3py and FourPhonon, phonon Boltzmann transport with three-phonon scattering and randomly sampled four-phonon processes, after a fit of force constants to given forces (8 atoms, 1,274 three-phonon q-points): 5.4 min on 16 vCPUs (AMD EPYC).", "Together these used 3.5 vCPU-hours."]}}